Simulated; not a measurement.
{"formula": "Sr4SeBr6", "space_group": "P4_2/nmc", "property": "electric field gradients and quadrupole couplings", "method": {"name": "r²SCAN+rVV10", "program": "dft", "known_error": "In our tests on 74 crystals, 83 quadrupole couplings of various elements lay typically 10% from the measured ones, and within 25% four times in five, though small ones can be far off."}, "notes": ["The gradients are for atoms at rest. Vzz is the tensor's principal value of largest size. A coupling is the size of eQVzz/h, for the isotope's tabulated quadrupole moment Q (Stone, IAEA, INDC(NDS)-0833, 2021). A site's number counts its element's sites in the structure's order.", "The remaining notes are on the crystal's structure and ground state.", "The gap of a halide in r²SCAN+rVV10 is typically 25 to 35% too narrow, by our tests."], "caution": "Some of these results are doubtful; see the notes after them.", "values": {"sites": {"Sr": {"Vzz_1e21_V_per_m2": -5.77, "asymmetry": 0.03, "isotope": "87Sr", "quadrupole_coupling_size_MHz": 42.6, "highest_NQR_line_MHz": 7.09}, "Se": {"Vzz_1e21_V_per_m2": 1.89, "asymmetry": 0.0}, "Br1": {"Vzz_1e21_V_per_m2": -3.64, "asymmetry": 0.92, "Vzz_axis": "at right angles to c", "isotope": "79Br", "quadrupole_coupling_size_MHz": 27.1, "highest_NQR_line_MHz": 15.4}, "Br2": {"Vzz_1e21_V_per_m2": -3.44, "asymmetry": 0.17, "Vzz_axis": "at 77° to its shortest bond (to Sr)", "isotope": "79Br", "quadrupole_coupling_size_MHz": 25.7, "highest_NQR_line_MHz": 12.9}}}, "structure": {"origin_choice": 2, "cell": {"a": 10.194, "c": 7.323}, "sites": [["Sr", "8g", 0.25, 0.0063, 0.0604], ["Se", "2a", 0.75, 0.25, 0.75], ["Br", "4d", 0.25, 0.25, 0.3186], ["Br", "8f", 0.5396, 0.4604, 0.25]], "relaxed_in": "r²SCAN+rVV10", "starting_structure": "a calculated one from the Alexandria database"}, "ground_state": {"method": "r²SCAN+rVV10", "program": "dft", "energy_above_hull_meV_per_atom": 50, "magnetic_order": "none"}, "notes_on_the_results": {"notes": ["By Löwdin's projections, Br1's p orbital along the axis of Vzz holds 1.82 electrons, and the two across it 1.81 each on average; Br2's p orbital along the axis of Vzz holds 1.84 electrons, and the two across it 1.81 each on average. These counts move charge from anions to cations, so they compare only between sites with like neighbours, and to about 0.03 electron. In our tests an imbalance of under 0.2 electron followed the gradient poorly.", "Where the asymmetry is near 1, Vzz's sign and axis say little."]}, "run_times": {"this_property": ["r²SCAN+rVV10 single point with electric field gradients (22 atoms, 54 k-points): 6 s on 16 vCPUs (AMD EPYC).", "r²SCAN+rVV10 single point (22 atoms, 54 k-points): 30 s on 16 vCPUs (Intel Xeon).", "Together these used 9.6 vCPU-minutes."]}}